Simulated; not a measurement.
{"formula": "Gd3Al5O12", "space_group": "Ia-3d", "property": "relaxed structure and formation energy", "method": {"name": "r²SCAN", "program": "dft", "known_error": "On oxides and halides in our tests, it missed measured formation enthalpies by 0.07 eV per atom and volumes by 1% on average. Its competing phases and elements may have used one too. Put on one zero, their energies agreed within 0.13 meV per atom in nine of ten, but about one magnetic run in fifty ended in another state."}, "notes": ["A learned potential took the relaxation's first steps, and DFT finished it. No distortion of lower symmetry was looked for, except any that an order of spins or orbitals brings, so the crystal may be unstable against one.", "The hull is built from a list of measured and predicted phases of these elements, in the same method. Most of those were relaxed by a learned potential and then loosely by DFT, which in a few left the potential's cell as it was.", "A label such as Al1 counts that element's sites, in the structure's order.", "The formation energy is relative to ferromagnetic hcp Gd, fcc Al and O₂ molecules.", "Our list of phases has no other structure of this formula, so none was compared.", "The gap in r²SCAN is typically 20 to 30% too narrow, by our tests.", "r²SCAN can choose the wrong magnetic order, or give one to a crystal that really has none."], "caution": "Some of these results are doubtful; see the notes after them.", "values": {"formation_energy_eV_per_atom": -3.519, "energy_above_hull_meV_per_atom": 0, "cohesive_energy_eV_per_atom": 6.72, "band_gap_eV": 4.81, "gap_is_direct": true, "least_direct_gap_eV": 4.81, "density_g_per_cm3": 5.98, "volume_Å3_per_atom": 11.09, "magnetic_order": "antiferromagnetic", "kind_of_order_is_decided_in_this_method": false, "net_moment_μB_per_formula_unit": 0.0, "dimensions_of_bonding": 3, "is_polar": false, "nearest_neighbours_Å": {"Al–O": 1.77, "Gd–O": 2.34}, "neighbours": {"Gd": "8 O (4 at 2.34 and 4 at 2.48 Å)", "Al1": "6 O at 1.93 Å [AlO₆ octahedron]", "Al2": "4 O at 1.77 Å [AlO₄ tetrahedron, angles 101 to 114°]", "O": "2 Al at 1.77 and 1.93 Å (132° apart) and 2 Gd at 2.34 and 2.48 Å"}, "shortest_distances_of_other_pairs_Å": {"Gd–Al": 3.03, "Al–Al": 3.38, "Gd–Gd": 3.71}, "lowest_mixture_of_other_formulas": [{"formula": "GdAlO3", "space_group": "Pnma", "share_of_atoms": 0.75, "formation_energy_eV_per_atom": -3.579, "structure_is_from": "the Materials Project"}, {"formula": "Al2O3", "space_group": "R-3c", "share_of_atoms": 0.25, "formation_energy_eV_per_atom": -3.308, "structure_is_from": "the Materials Project"}], "energy_above_that_mixture_meV_per_atom": -7}, "measured": ["Measured: density 5.97 g/cm³ (garnet, theoretical density from lattice constant).", "Measured: density 5.97 g/cm³ (garnet, theoretical (X-ray) density).", "Measured: optical gap 5.87 eV (garnet, UV/vis absorption)."], "structure": {"cell": {"a": 12.107}, "sites": [["Gd", "24c", 0.125, 0, 0.25], ["Al", "16a", 0, 0, 0], ["Al", "24d", 0.375, 0, 0.25], ["O", "96h", 0.0317, 0.049, 0.6483]], "relaxed_in": "r²SCAN", "before_relaxation": {"source": "a calculated one from the Materials Project", "space_group": "Ia-3d", "cell": {"a": 12.211}, "sites": [["Gd", "24c", 0.125, 0, 0.25], ["Al", "16a", 0, 0, 0], ["Al", "24d", 0.375, 0, 0.25], ["O", "96h", 0.0313, 0.0489, 0.6485]]}}, "notes_on_the_results": {"notes": ["The lowest orders that were compared lie within 1 meV per magnetic atom of each other, so in this method the crystal would order only below about 10 K, if at all, unless other pairs of spins couple more strongly.", "Through its 8 O, Gd shares edges with 4 Gd and 6 Al, and corners with 4 Al. Through its 6 O, Al1 shares edges with 6 Gd, and corners with 6 Al (Al–O–Al 132°). Through its 4 O, Al2 shares edges with 2 Gd, and corners with 4 Gd and 4 Al (Al–O–Al 132°).", "The relaxed crystal is itself among the listed phases, one from the Materials Project, and the Materials Project or the COD lists a sample in its space group.", "The magnetic order is undecided, since the lowest states are too close to rank with confidence.", "The gap depends on the order: in r²SCAN and on the same k-points, another state, with a net moment of 7.0 μB per formula unit, has a gap that is 0.13 eV narrower.", "The band gap is direct, at Γ."]}, "run_times": {"relaxation_and_ground_state": ["The learned potential PET-OMat, first guess at the structure, which DFT may not use (80 atoms): 10 s on 4 vCPUs (AMD EPYC).", "r²SCAN single point, 29 runs (spin-polarised): from 21 s (80 atoms, 16 k-points, light settings) to 97 s (80 atoms, 4×4×4 k-mesh) on 16 vCPUs, summing to 26 min.", "r²SCAN relaxation (80 atoms, 3×3×3 k-mesh, spin-polarised, 5 steps): 36 s on 16 vCPUs (AMD EPYC).", "r²SCAN single point with band energies, 2 runs (80 atoms, 4×4×4 k-mesh, spin-polarised): 1.8 min (bands at 9 k-points) and 2.3 min (bands at 14 k-points) on 16 vCPUs (AMD EPYC).", "Together these used 8.1 vCPU-hours."]}}